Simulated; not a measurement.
{"material": "amorphous Ta₇₃Hf₁₉Nb₈ oxide", "nominal_atomic_percent": {"Hf": 5.58, "Nb": 2.35, "O": 70.63, "Ta": 21.44}, "how_its_cells_were_made": "The learned potential PET-MAD-S 1.6 cooled 6 melts of about 101 atoms (starting temperature 4100 to 4500 K) at 90 to 99 K/ps, with its pressure corrected to DFT's, to 45% of their starting temperature, and then to 300 K in a few ps. VASP, in r²SCAN+rVV10 without spin, then relaxed each glass's atoms and volume at 0 K. Springs kept the hot anions from pairing. So fast a quench leaves more disorder than a real glass has, and the composition may really crystallise or unmix.", "cell": "Number 3 of 5. One cell's values scatter about the glass's.", "atoms_in_the_cell": {"Hf": 6, "Nb": 2, "O": 72, "Ta": 22}, "structure": {"method": "A learned potential's quench, last relaxed in r²SCAN+rVV10 by our DFT code.", "cubic_cell_side_angstrom": 11.076, "positions_angstrom": {"Hf": [[1.7, 8.74, 3.11], [7.4, 9.55, 2.16], [5.74, 0.16, 7.26], [1.8, 8.91, 7.92], [8.82, 9.68, 7.52], [4.32, 8.03, 1.08]], "Nb": [[1.54, 1.12, 2.46], [2.71, 5.33, 1.73]], "O": [[7.74, 0.32, 6.74], [5.42, 10.15, 5.53], [5.56, 2.35, 3.2], [7.37, 1.83, 1.35], [5.56, 7.48, 4.76], [0.23, 9.05, 4.62], [2.13, 7.51, 1.43], [9.81, 5.98, 1.19], [10.97, 7.77, 2.51], [10.83, 8.85, 8.09], [8.95, 1.17, 3.97], [9.27, 8.07, 6.2], [5.74, 8.28, 10.52], [4.35, 6.2, 2.44], [4.0, 3.62, 6.26], [3.26, 1.48, 3.14], [3.29, 2.02, 9.65], [10.11, 0.03, 6.54], [0.97, 1.14, 4.46], [5.24, 0.1, 9.41], [6.38, 4.8, 7.11], [1.07, 10.44, 2.37], [1.75, 2.23, 7.29], [9.15, 10.81, 1.98], [6.59, 4.68, 1.68], [1.35, 4.41, 5.92], [3.74, 3.76, 1.44], [8.71, 8.57, 0.81], [6.68, 9.34, 7.9], [6.19, 3.05, 10.56], [8.95, 3.52, 3.08], [1.93, 4.73, 8.58], [9.84, 1.03, 0.11], [1.85, 5.26, 3.34], [10.66, 6.73, 9.86], [3.23, 10.42, 4.45], [2.31, 10.32, 9.29], [8.35, 8.99, 3.8], [3.85, 0.79, 7.24], [3.48, 8.6, 6.79], [2.24, 7.43, 9.25], [2.04, 1.0, 0.62], [1.62, 10.44, 6.65], [5.91, 10.71, 2.94], [0.0, 2.17, 2.19], [10.93, 2.83, 9.14], [0.9, 7.02, 6.85], [4.75, 6.92, 8.31], [10.51, 6.17, 4.6], [7.19, 10.5, 0.31], [1.27, 5.42, 0.51], [6.18, 7.91, 2.03], [2.45, 7.48, 4.68], [5.6, 1.52, 5.5], [7.91, 1.34, 9.46], [7.99, 6.25, 3.27], [10.24, 5.17, 7.53], [5.75, 2.37, 7.85], [8.34, 3.77, 8.91], [9.1, 10.12, 9.42], [0.16, 9.0, 0.06], [3.78, 8.66, 2.96], [3.87, 6.18, 11.05], [6.75, 5.86, 9.68], [4.43, 4.3, 8.9], [3.81, 9.83, 0.48], [4.87, 1.29, 0.68], [8.4, 7.59, 8.5], [7.73, 2.99, 5.82], [9.15, 3.5, 0.56], [5.84, 4.77, 4.37], [10.43, 2.51, 6.44]], "Ta": [[6.48, 0.91, 10.61], [9.64, 10.01, 0.13], [1.19, 6.08, 5.18], [10.19, 7.02, 8.1], [9.83, 8.01, 4.36], [5.83, 3.56, 5.8], [0.77, 0.89, 6.23], [3.38, 5.96, 9.26], [8.87, 1.57, 5.76], [9.31, 2.57, 10.01], [0.53, 3.87, 7.62], [4.11, 8.79, 5.06], [0.19, 7.09, 0.65], [3.68, 2.53, 7.9], [6.04, 6.37, 3.36], [3.29, 0.24, 10.5], [9.19, 1.71, 2.05], [4.77, 0.59, 4.03], [6.46, 4.17, 8.95], [6.38, 7.67, 8.97], [5.49, 2.98, 1.48], [8.51, 4.89, 1.98]]}}, "density": {"method": "The volume that VASP's r²SCAN+rVV10 gave after the learned potential's quench.", "known_error": "It was 4% from the measured density (root mean square) in 45 oxide glasses and dense films.", "g_per_cm3": 7.81}, "thermal_conductivity": {"method": "Calculated by the harmonic theory of Allen and Feldman, in r²SCAN+rVV10 without spin, by our plane-wave PAW DFT code. That relaxed the cell's atoms again at its volume, to 0.003 eV/Å, and found its force constants by perturbation theory, at 500 eV and Γ. They were interpolated to 4×4×4 wavevectors, with the long-ranged forces of the Born charges. A mode's diffusivity sums its couplings to the others by the heat flux, and we gave that sum's delta function a Gaussian's standard deviation of 1.1 meV, which is four spacings of the lower half of the modes. The modes have Bose–Einstein statistics, and the structure is frozen at every temperature. Anharmonicity, the long free paths of sound waves, any electrons' heat and a film's interfaces are left out.", "known_error": "It usually reads low, and it failed its check on films. For about 55 bulk oxide glasses at room temperature, it gave a median 0.8 of the measured value, and 0.65 to 1.1 for eight in ten. About a quarter of those were measured as diffusivities, which we multiplied by our own heat capacities. For 19 oxide and nitride films the median was 0.8 too, but that range was 0.5 to 1.6, and it predicted the changes between one laboratory's films no better than assuming none. In–Zn and In–Ga–Zn oxides read 0.45 to 0.75, and no oxide of Hf or Zr could be checked. Other temperatures are nearly unchecked, and the cold values can be much lower still, as Si₃N₄'s was at 100 K.", "at_300_k_w_per_m_k": 0.696, "along_x_y_and_z_at_300_k_w_per_m_k": [0.698, 0.675, 0.716], "by_temperature_w_per_m_k": {"100 K": 0.364, "150 K": 0.489, "200 K": 0.579, "250 K": 0.646, "300 K": 0.696, "400 K": 0.762, "500 K": 0.801, "600 K": 0.825}}, "dielectric_response": {"method": "Perturbation theory in r²SCAN+rVV10 by our DFT code, on a shifted 2×2×2 mesh, with the ions' part from the harmonic modes at Γ. One soft mode can dominate that part in a cell.", "known_error": "These weren't themselves checked against measurements. In 356 oxide cells both constants were a median 2% above those of a method in VASP, whose static constant erred by about 25% against measured oxides. That one was 1.6 to 1.8 times too high for five of nine films with much La or Zr, and only 0.4 to 0.6 of the four highest measured constants, those of Nb₂O₅, SrTa₂O₆, LaLuO₃ and a bismuth borate.", "electronic_dielectric_constant": 4.4, "static_dielectric_constant": 20.4, "mean_born_charges_e": {"Hf": 5.43, "Nb": 6.33, "O": -2.49, "Ta": 6.11}}, "notes_on_the_results": {"remarks": ["One melt gave no relaxation. The relaxation stalled."]}, "run_times": ["r²SCAN+rVV10 relaxation, perturbation theory with a field and Allen–Feldman sums in our DFT code (102 atoms): 776 s on 16 vCPUs (AMD EPYC)."]}